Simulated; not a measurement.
{"formula": "TlCeIn2I6", "space_group": "R3", "property": "refractive index and optical absorption", "method": {"name": "r²SCAN+U by independent particles, moved to HSE06's gap, without excitons, local fields, phonons or spin–orbit coupling", "program": "dft", "known_error": "We have no test on magnets, and in our tests on 54 other crystals with direct gaps over 1.2 eV, it missed the refractive index measured below the gap by 3% on average."}, "notes": ["Spin–orbit coupling, which is left out, splits a partly filled f shell, and may change the gap and this spectrum markedly.", "The onsets share the error of HSE06's gap. We have no test on such magnets, and in our tests on 44 magnetic insulators of 3d metals HSE06 missed the measured gap by 0.7 eV on average.", "The remaining notes are on the crystal's structure and ground state.", "In our tests on UO₂, CeO₂ and CeF₃, the gap in r²SCAN+U was about 1 to 3 eV too narrow (against the measured gaps in Chen and Kaltsoyannis, J. Phys. Chem. C 126, 11426, 2022; Lukens et al., Chemical Science, 2023; and Itoh et al., Journal of Luminescence, 2009).", "r²SCAN+U can choose the wrong magnetic order, or give one to a crystal that really has none."], "caution": "The crystal's structure or ground state is in some doubt; see the notes after the results.", "structure": {"cell": {"a": 8.672, "c": 22.238}, "sites": [["Tl", "3a", 0, 0, 0], ["Ce", "3a", 0, 0, 0.4907], ["In", "3a", 0, 0, 0.2923], ["In", "3a", 0, 0, 0.8032], ["I", "9b", 0.0062, 0.3849, 0.2326], ["I", "9b", 0.0486, 0.6668, 0.0674]], "relaxed_in": "r²SCAN+U (U = 1 eV on Ce)", "starting_structure": "a calculated one from the Alexandria database"}, "values": {"refractive_index_at_long_wavelengths": 2.03, "electronic_permittivity": 4.12, "refractive_index_at_589_nm": 2.11, "refractive_index_at_589_nm_by_polarisation": {"across c": 2.13, "along c": 2.09}, "birefringence_at_long_wavelengths": 0.033, "birefringence_at_589_nm": 0.041, "abbe_number": 17, "onset_of_direct_absorption_at_1_per_μm_eV": 3.41, "onset_above_band_gap_eV": 0.42, "onset_of_direct_absorption_at_10_per_μm_eV": 4.53, "direct_absorption_at_589_nm_per_μm": 0, "efficiency_of_an_ideal_solar_cell_0.5_μm_thick_by_direct_absorption_percent": 1.0}, "ground_state": {"method": "r²SCAN+U", "program": "dft", "energy_above_hull_meV_per_atom": 39, "magnetic_order": "ferromagnetic", "kind_of_order_is_decided_in_this_method": false}, "notes_on_the_results": {"notes": ["Every transition is moved up by 1.45 eV, which makes the least direct gap 3.16 eV, as in HSE06. The band gap in HSE06 is 3.00 eV, and without a phonon or the flip of a spin nothing is absorbed between the two.", "The transition across r²SCAN+U's least direct gap, at Γ, is forbidden or nearly so: its Kane energy 2|p|²/m is under 0.01 eV. The first transition at that point whose mean Kane energy is 1 eV or more lies 1.35 eV higher.", "Some polarisation reaches 1 per μm at 3.39 eV, and at 3.68 eV all of them do, a spread of 0.29 eV. By axis, it is first reached at 3.39 eV across c and 3.68 eV along c. In between, the strongest absorption falls back to 0.34 per μm, at 3.60 eV.", "Up to 10 eV, the mean ε₂, smoothed by 0.1 eV, has a peak of 8.8 at 6.1 eV.", "Sunlight (AM1.5G) offers 1.9 mA/cm² above the band gap of 3.00 eV, of which a film 500 nm thick on a mirror, with no reflection at its front, absorbs 0.4 by direct transitions. With only the radiative loss of a perfect absorber with that gap, a film's efficiency would be 1.0%.", "In a magnet one shift for all transitions is crude, and those within an ion's own shell, which colour many such crystals, are missing. With Tl, spin–orbit coupling could lower the edge by anything from almost nothing to about 1.2 eV, and no value from this spectrum is corrected for that. If p, d or f levels of Tl and I form a band edge, spin–orbit coupling mixes them, which can brighten a weak or forbidden transition, though not one that parity forbids, and can shrink the spread between polarisations. r²SCAN+U misplaces the f levels of Ce, so the transitions from or to them are unreliable.", "The remaining notes are on the crystal's structure and ground state.", "The magnetic order is undecided, since the lowest states are too close to rank with confidence. The spins lie 8.7 Å or more apart and hardly couple, so they would be paramagnetic at all but the lowest temperatures."]}, "run_times": {"this_property": ["HSE06 single point with band energies, 2 runs (10 atoms, 16 k-points, bands at 2 k-points, spin-polarised): 2.3 to 11 min each on 16 vCPUs (Intel Xeon).", "PBEsol+U single point, 2 runs (10 atoms, 9 k-points, spin-polarised): 27 to 33 s each on 4 vCPUs (Intel Xeon).", "PBEsol+U search for the lowest filling of the orbitals (10 atoms, 9 k-points, spin-polarised, light settings): 83 s on 4 vCPUs (Intel Xeon).", "r²SCAN+U single point with independent-particle optics, 2 runs (10 atoms, 128 k-points, spin-polarised): 2.0 min (1 k-point for the optics, 37 empty bands) and 11 min (91 empty bands, k·p interpolation between the k-points) on 16 vCPUs (Intel Xeon).", "Together these used 7.3 vCPU-hours."]}}